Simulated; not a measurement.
{"film": "amorphous In–Ga oxide (In:Ga = 2:1)", "defect": "one added H", "method": "Plane-wave PAW DFT in VASP 6.6.1, with the potentials In_d, Ga_d_GW, Zn, O and H, at 450 eV, in a periodic amorphous cell of about 72 metal atoms, made self-consistent at the one k-point (¼, ¼, ¼). Each run begins with a rough one in PBEsol, which in a charged cell gives a BRMIX warning, as it starts from neutral atoms. Every run is a single point at a structure that r²SCAN relaxed in our DFT code, in a cell that a learned potential had quenched. A defect's structure is a minimum from a search about one site. It needn't be the lowest there, nor its charge the stable one. The cell has one defect for about 100 O, and a uniform background cancels any charge. Its O are matched to the perfect film's by the least movement, which also names any vacant site, and a distance from the defect is from the nearest of that site and its H. r²SCAN and LAK are meta-GGAs, and HSE06 is a screened hybrid. A quadrupole coupling, as NMR sees it, is C_Q = eQV_zz/h, where V_zz is the largest principal value in size of the electric field gradient at the nucleus, with the atoms at rest and no spin. η is that tensor's asymmetry, from 0 to 1, and near 1 the sign of C_Q means little. Q is 2.85783 for ²H, −25.58 for ¹⁷O, 772 for ¹¹⁵In, 107 for ⁷¹Ga and 122 for ⁶⁷Zn, in mb (Pyykkö, Mol. Phys. 116, 1328, 2018), the last good to 8%. The cores are frozen, so their polarisation is left out. The atoms described are any H, any hydroxyl's O, the nearest metal to any H on metal and, where electrons are trapped, the nearby metal or pair of metals whose spheres gain most s electrons in r²SCAN. Beside an H, those must also match the metals that hold the electrons in our DFT code. If that leaves no O or no metal, the most changed one is added, which is that within 4 Å whose 1s level the defect moves most, up or down. In, Ga and Zn count as bonded to O within 2.65, 2.35 and 2.5 Å, and to H within 2.45, 2.2 and 2.25, and H to O within 1.3.", "film's_making": "The film is modelled by 8 cubic, periodic and stoichiometric cells of 180 atoms, with no surface and no hydrogen of their own. A learned potential cooled each from a melt, at 10 K/ps from 1,900 to 700 K, at no pressure. r²SCAN relaxed the cells to zero pressure, though a cube keeps a shear stress of about 1 GPa, and aged them: it put a vacancy (neutral, and +2) or a proton at each O, or a hydride beside each metal atom, relaxed, undid that and relaxed again, and kept any form that was over 0.04 eV lower with no O–O or metal–metal bond. A wider search can still find lower ones. A sputtered or ALD film isn't made so, and its structure may differ.", "known_errors": "Against PySCF's r²SCAN with all electrons in 11 small molecules, the gradients at In, Ga and Zn were on average 10 to 12% too small with the usual potentials, and 2 to 4% with semicore ones, which free the next s and p shells. With either they were about 4% too small at O, and 3% too large at H. In four cells of amorphous InGaZnO₄, semicore potentials raised In's by 10%, Ga's by 9% and Zn's by 4%. No value here is corrected for that. In five defects' cells with the usual potentials, a cutoff of 600 eV or four k-points moved an element's in r²SCAN by under 1% on average. No larger cell was tried, and no second code has repeated a film.", "lab_check": "Against seven measured couplings of Zn, Ga and O in crystalline oxides and hydroxides, r²SCAN's median miss was 20%, which misses our bar of 15%, LAK's 20% and HSE06's 18%. r²SCAN's were 20 to 26% too small at three Ga, 43% at the one Zn, and up to 17% too large at three O. With semicore potentials, which we tried afterwards, its median miss was 18%. We found none at In or H, or in a film.", "series": "Quadrupole couplings: added H atoms in amorphous In–Ga oxide (In:Ga = 2:1)", "cell": {"name": "cell 6, site 120", "atoms_with_no_defect": "In48 Ga24 O108", "side_Å": 13.28, "film's_density_g/cm³": 6.44}, "charge": "−1", "hydrogen_is": "H on metal", "atoms_within_4_Å_of_the_defect_or_described_below,_by_their_numbers_in_this_cell,_xyz_in_Å": "H 180: 0.00 0.00 0.00; In 20: -0.37 1.16 -1.39; In 44: 1.72 -0.96 -0.26; O 136: 1.66 -0.04 1.73; O 90: 1.42 -0.02 -2.21; O 175: -2.32 0.30 -1.24; Ga 69: 1.58 1.76 1.20; O 149: 0.40 -2.72 -0.55; O 87: 1.28 2.46 -0.61; O 177: -0.05 2.19 2.04; O 84: -2.33 -2.18 0.79; O 85: 3.34 0.79 -0.19; In 39: -0.76 -2.80 1.91; O 170: -1.60 2.97 -0.84; In 42: -3.56 -0.53 0.43; Ga 66: -0.94 -3.10 -1.82; O 121: -1.56 -1.82 -2.91; O 178: -0.80 1.67 -3.32; In 25: 2.85 1.63 -2.15; O 145: 3.51 -1.92 0.01", "about_this_form": ["This form came from a search for H on metal, which usually isn't the lowest at this charge: in r²SCAN a hydroxyl beside a metal–metal bond is often lower.", "The film doesn't go back once this defect is undone, so its changes include a lasting rearrangement."], "nuclei": [{"nucleus": "²H of atom 180", "is": "an H on metal", "neighbours_(and_how_many_O_each_metal_has)": "In at 1.84 Å (5 O), In at 1.98 Å (5 O); nearest O at 2.40 and 2.63 Å", "C_Q_MHz": {"r²SCAN": 0.041, "LAK": 0.043, "HSE06": 0.042}, "η": {"r²SCAN": 0.56, "LAK": 0.55, "HSE06": 0.57}}, {"nucleus": "¹⁷O of atom 84", "is": "the most changed O within 4 Å", "neighbours_(and_how_many_O_each_metal_has)": "In at 2.02 Å (4 O), In at 2.09 Å (5 O), In at 2.12 Å (4 O)", "from_the_defect_Å": 3.28, "in_the_perfect_film": "In at 2.07 Å (4 O), In at 2.07 Å (5 O), In at 2.07 Å (5 O)", "moved_from_there_Å": 0.1, "in_the_perfect_film_in_r²SCAN": {"C_Q_MHz": 5.84, "η": 0.34}, "C_Q_MHz": {"r²SCAN": 6.06, "LAK": 5.65, "HSE06": 6.33}, "η": {"r²SCAN": 0.4, "LAK": 0.35, "HSE06": 0.41}}, {"nucleus": "¹¹⁵In of atom 20", "is": "the nearest metal to an H on metal", "neighbours": "O at 2.04, 2.13, 2.24, 2.27 and 2.30 Å; H at 1.84 Å; nearest metal In at 3.18 Å", "from_the_defect_Å": 1.84, "in_the_perfect_film": "O at 2.06, 2.08, 2.11, 2.16 and 2.22 Å; nearest metal In at 3.16 Å", "moved_from_there_Å": 0.21, "in_the_perfect_film_in_r²SCAN": {"C_Q_MHz": -179, "η": 0.93}, "C_Q_MHz": {"r²SCAN": -262, "LAK": -263, "HSE06": -273}, "η": {"r²SCAN": 0.8, "LAK": 0.78, "HSE06": 0.8}}], "other_atoms_within_4_Å": {"columns": "the atom (and its neighbours), its distance from the defect in Å, C_Q in MHz in the perfect film in r²SCAN, the same here in r²SCAN, LAK and HSE06, and η here in r²SCAN", "rows": ["In 44 (5 O and 1 H, was 5 O) 1.98 209 -220 -220 -232 0.63", "O 136 (In2Ga, was In3) 2.40 4.30 5.86 5.44 6.15 0.40", "O 90 (In3Ga, was In3) 2.63 3.73 2.63 2.53 2.67 0.72", "O 175 (In3Ga) 2.64 -2.62 1.11 1.05 1.12 0.81", "Ga 69 (4 O, was 5 O) 2.65 -19.3 -13.1 -13.2 -13.6 0.95", "O 149 (In2Ga) 2.80 4.58 3.87 3.68 4.08 0.79", "O 87 (In3Ga) 2.85 2.20 -3.16 -3.09 -3.23 0.74", "O 177 (In2Ga) 3.00 3.78 4.80 4.43 5.01 0.17", "O 85 (In3Ga, was In2Ga2) 3.44 -4.42 -2.37 -2.28 -2.44 0.51", "In 39 (4 O, was 5 O) 3.47 231 -296 -293 -315 0.54", "O 170 (In3Ga) 3.48 3.17 3.03 2.86 3.18 0.67", "In 42 (5 O) 3.63 265 267 262 281 0.96", "Ga 66 (4 O) 3.71 16.8 16.6 16.6 17.1 0.62", "O 121 (InGa2) 3.77 5.97 5.40 5.04 5.62 0.43", "O 178 (In2Ga) 3.80 4.91 5.22 4.84 5.47 0.27", "In 25 (6 O, was 5 O) 3.93 -175 93 92 96 0.21", "O 145 (In2Ga) 4.00 5.90 5.63 5.13 5.89 0.33"]}, "run_times": ["r²SCAN ground state, with core levels and field gradients, in VASP, 2 runs (180 to 181 atoms): 545 to 1,014 s each on 16 vCPUs (AMD EPYC, Intel Xeon).", "LAK ground state, with core levels and field gradients, in VASP (181 atoms): 974 s on 16 vCPUs (Intel Xeon).", "HSE06 ground state, with core levels and field gradients, in VASP (181 atoms): 2,652 s on 16 vCPUs (AMD EPYC)."]}